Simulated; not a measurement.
{"formula": "CaIr3Ge2", "space_group": "P6/mmm", "property": "optical response and colour of a metal", "method": {"name": "r²SCAN", "program": "dft", "known_error": "In our tests on 21 metals, its reflectance near 633 nm missed the measured one by 4 percentage points in the median, but by 19 to 28 in copper, TiN and AuAl₂, and in an earlier test by 38 in VN."}, "notes": ["The spectrum is that of independent particles, without local fields or spin–orbit coupling. The free electrons' damping isn't calculated, but taken as 0.1 eV. The transitions between bands are smeared by 0.1 eV, and their lifetimes, which would smooth peaks and dips, are left out.", "A reflectance is a flat surface's at normal incidence, and the colour is that of its mirror reflection in daylight. They and ε are means over polarisations. The film is free-standing and has that mean ε, and the sunlight is AM1.5G. The sphere is far smaller than the wavelength, and a value for a range is a mean over photon energy.", "The lowest plasmon is taken as the first energy at which ε₁ rises through zero with an ε₂ under 2, or under 5 if that zero is sharp. The strongest peak of energy loss can lie far higher. Over 8 eV ε₁ often grazes zero, so the plasmon can be many eV wide, and another zero could have counted. Its energy hasn't been tested against measurement."], "structure": {"cell": {"a": 5.622, "c": 3.775}, "sites": [["Ca", "1a", 0, 0, 0], ["Ir", "3g", 0.5, 0, 0.5], ["Ge", "2c", "1/3", "2/3", 0]], "relaxed_in": "r²SCAN", "starting_structure": "a calculated one from the Alexandria database"}, "values": {"unscreened_plasma_energy_of_free_electrons_eV": 6.01, "least_unscreened_plasma_energy_over_polarisations_eV": 3.19, "polarisation_of_plasmon_and_onset": "along c", "lowest_plasmon_eV": 18.42, "interband_onset_eV": null, "reflectance_percent": {"450 nm": 48, "550 nm": 63, "633 nm": 63, "650 nm": 63}, "permittivity_at_633_nm": {"ε1": -4.3, "ε2": 15}, "interband_ε2": {"0.5 eV": 22, "0.75 eV": 28, "1 eV": 31, "1.25 eV": 25, "1.5 eV": 16, "2 eV": 15, "3 eV": 7.8, "5 eV": 6.4}, "plasmonic_quality_−ε1/ε2_at_633_nm": 0.28, "colour_CIELAB": {"L*": 83, "a*": -5, "b*": 12, "C*": 13}, "sunlight_absorbed_by_an_opaque_piece_percent": 36, "daylight_through_a_10_nm_film_percent": 30, "width_of_hyperbolic_range_eV": 0.0, "absorption_of_a_small_sphere_in_water_um2_per_um3": {"400 to 700 nm": 22, "700 to 1350 nm": 3.9}, "mean_interband_ε2_from_800_to_2500_nm": 25}, "ground_state": {"method": "r²SCAN", "program": "dft", "energy_above_hull_meV_per_atom": 59, "magnetic_order": "none"}, "notes_on_the_results": {"notes": ["The free electrons' plasma energy is 6.01 eV (3.2 across c and 9.4 along c). The plasmon is given for light polarised along c, where the crystal conducts best. That polarisation's ε₁ first rises through zero at 4.48 eV, but with an ε₂ of 5.4 that is too damped to count as a plasmon. The lowest zero that is sharp, or has little loss, is the plasmon at 18.42 eV.", "Up to 8 eV, the mean ε₂ of the transitions between bands has a local peak of 7.9 at 6.4 eV. For light polarised along c, the ε₂ of the transitions between bands is already over 1 at 0.3 eV, the lowest energy that is looked at, so no onset is given. A clear window, in which it stays under 1 just above the plasmon, is looked for only where the plasmon lies under 5 eV.", "At 633 nm, by axis, ε is 2.9 + 20i across c and −19 + 6.9i along c. Depending on the polarisation, it reflects 51% across c and 86% along c, a contrast of 35 points.", "The absorption of a small sphere of it in water has no strong, clear peak between 0.5 and 5 eV, but rises to 51 μm² per μm³ by 5 eV. The sphere's plasmon needs ε₁ near −3.5 and a small ε₂.", "From 6.60 eV to 8 eV, the highest that is looked at, ε₁ is negative for one polarisation and positive for another, and that is the widest of several such stretches. But to count as hyperbolic it has to be larger in size than ε₂ in both, and no such range is 0.05 eV wide. Within that stretch it comes nearest at 7.08 eV, where ε is 1.2 + 7.0i across c and −1.5 + 7.6i along c."]}, "run_times": {"this_property": ["r²SCAN single point with independent-particle optics (6 atoms, 768 k-points, 98 bands, k·p interpolation between the k-points): 35 s on 4 vCPUs (AMD EPYC)."]}}